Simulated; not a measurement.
{"formula": "BaSO4", "space_group": "Pnma", "property": "relaxed structure and ground state", "method": {"name": "optB88-vdW", "program": "VASP 6.6.1", "in_general": "The crystal is relaxed with density functional theory in VASP, a plane-wave PAW code, using optB88-vdW, a nonlocal van der Waals functional, with spin. DFT starts from a learned potential's guess (PET-MAD or PET-OMat) where that lies near the starting structure, and from the starting structure too where the guess goes far. A few collinear magnetic orders are tried wherever a moment survives, and the relaxation keeps the starting symmetry unless such an order lowers it. All this is at 0 K, for perfectly ordered crystals, without zero-point energy, spin–orbit coupling or a Hubbard U. VASP gives the energies, forces and stresses, and our own optimiser moves the atoms and the cell, with the stress corrected for the finite cutoff."}, "structure": {"cell": {"a": 8.893, "b": 5.461, "c": 7.172}, "sites": [["Ba", "4c", 0.1839, 0.25, 0.158], ["S", "4c", 0.0642, 0.25, 0.69], ["O", "4c", 0.1884, 0.25, 0.5498], ["O", "4c", 0.4132, 0.25, 0.897], ["O", "8d", 0.0808, 0.0273, 0.8125]], "relaxed_in": "optB88-vdW", "starting_structure": "a measured one from the Crystallography Open Database", "before_relaxation": {"space_group": "Pnma", "cell": {"a": 8.881, "b": 5.454, "c": 7.157}, "sites": [["Ba", "4c", 0.1845, 0.25, 0.1584], ["S", "4c", 0.0625, 0.25, 0.691], ["O", "4c", 0.1824, 0.25, 0.5501], ["O", "4c", 0.412, 0.25, 0.8927], ["O", "8d", 0.0806, 0.0301, 0.8111]]}}, "values": {"volume_Å3_per_atom": 14.51, "density_g_per_cm3": 4.45, "formation_energy_eV_per_atom": -2.407, "band_gap_eV": 6.2, "least_direct_gap_eV": 6.25, "magnetic_order": "none"}, "measured": ["Measured at 293 K: a = 8.881 Å, b = 5.454 Å and c = 7.157 Å (Paulsen et al., Zeitschrift für Kristallographie - New Crystal Structures, 2023; COD 8107510). The relaxed volume is 0.5% larger. In the measured cell, the relaxed fractional coordinates put every atom within 0.06 Å of its measured place."], "notes_on_the_results": {"notes": ["Relaxed BaSO₄: space group Pnma, 24 atoms in the primitive cell, 14.51 Å³ per atom, 4.45 g/cm³", "Neighbours: Ba has 12 O at 2.77 to 3.34 Å [1 more O at 4.00 Å]. S has 4 O (1 at 1.48, 1 at 1.49 and 2 at 1.51 Å). O1 has 1 S at 1.49 Å and 3 Ba (1 at 2.81 and 2 at 3.06 Å). O2 has 1 S at 1.48 Å and 3 Ba (1 at 2.77 and 2 at 3.34 Å). O3 has 1 S at 1.51 Å and 3 Ba (2 at 2.81 and 1 at 2.91 Å). The shortest Ba–S distance is 3.52 Å.", "Formation energy: −2.407 eV per atom, from bcc Ba (space group Im-3m), orthorhombic S₈ (space group Fddd) and O₂ molecules.", "Magnetism: no moments survive from a start with parallel spins.", "Band gap (optB88-vdW): 6.20 eV, indirect, from a point near k = (0, 0, 0.33) to Γ. At their nearest, the two edges' k-points lie 0.29 Å⁻¹ apart. The least direct gap is 6.25 eV, at Γ. Here k is in the reciprocal axes of the conventional cell."]}, "run_times": {"this_calculation": ["The learned potential PET-MAD, first guess at the structure, which DFT may not use (24 atoms): 11 s on 4 vCPUs (Intel Xeon).", "VASP, optB88-vdW single point, 2 runs (24 atoms): 71 s (18 k-points, spin-polarised, light settings) and 2.2 min (72 k-points) on 32 vCPUs (AMD EPYC).", "The learned potential PET-OMat, finite-difference Hessian to precondition DFT's relaxation (24 atoms): 13 s on 4 vCPUs (Intel Xeon).", "VASP, optB88-vdW relaxation (24 atoms, 18 k-points, 3 steps): 3.2 min on 32 vCPUs (AMD EPYC).", "VASP, optB88-vdW single point with band energies (24 atoms, 36 k-points, bands at 81 k-points): 4.1 min on 32 vCPUs (AMD EPYC).", "Together these used 5.7 vCPU-hours."]}}